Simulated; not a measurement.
{"formula": "Ag2CdZn3Ga2S8", "space_group": "P1", "property": "point defect", "of": {"defect": "Li on Cd's site"}, "method": {"name": "r²SCAN supercell at one k-point, searched from several starting structures in PBEsol, corrected for its size, and set against HSE06's band edges", "program": "VASP 6.6.1, with our DFT code for the band edges and the permittivity, and pydefect 0.10.1 for the correction", "known_error": "Twenty-four acceptors' levels were 0.26 eV from measured ones on average, and mostly too deep, and localised holes were up to 0.8 eV too deep; formation energies were 0.5 eV off for Schottky and Frenkel pairs, nearly all in halides, and a like calculation of neutral oxygen vacancies was 0.8 eV off."}, "notes": ["Charges from +1 to −1 were calculated, in a supercell of 64 atoms whose images lie 12.2 Å apart. There, at one mean-value k-point, away from Γ, VASP relaxed eight defect structures with PBEsol, and then, with r²SCAN, the best at each charge that the defect held. A relaxation stops, often at its first step in the second functional, once it is predicted to gain under 4 meV more in the first or 8 meV in the second, and that gain is counted. One that runs out of steps may have up to 50 meV left. The size correction (after Kumagai and Oba) uses a static permittivity of 8.6 to 9.0 by axis.", "The remaining notes are on the crystal's structure and ground state.", "r²SCAN puts Cu's and Ag's filled d levels too high, so such a compound's gap is typically 0.6 to 1.1 eV too narrow, and can close."], "caution": "Some of these results are doubtful; see the notes after them.", "structure": {"cell": {"a": 6.421, "b": 6.683, "c": 7.917, "alpha": 90.15, "beta": 90.03, "gamma": 89.86}, "sites": [["Ag", "1a", 0, 0, 0], ["Ag", "1a", 0.4882, 0.3203, 0.515], ["Cd", "1a", 0.9903, 0.4999, 0.2605], ["Zn", "1a", 0.4889, 0.8412, 0.2557], ["Zn", "1a", 0.4868, 0.833, 0.7584], ["Zn", "1a", 0.9888, 0.4995, 0.7581], ["Ga", "1a", 0.4896, 0.3445, 1.0032], ["Ga", "1a", 0.985, 0.9879, 0.5137], ["S", "1a", 0.3424, 0.9647, 0.5087], ["S", "1a", 0.3532, 0.5067, 0.775], ["S", "1a", 0.3851, 0.5047, 0.2431], ["S", "1a", 0.3915, 0.0129, 0.0058], ["S", "1a", 0.8438, 0.3524, 0.9934], ["S", "1a", 0.8523, 0.8547, 0.2726], ["S", "1a", 0.8528, 0.823, 0.7412], ["S", "1a", 0.8839, 0.3138, 0.5241]], "relaxed_in": "r²SCAN", "starting_structure": "a calculated one from the Materials Project"}, "values": {"host_band_gap_eV": 2.66, "stable_charges": [0, -1], "further_charges_may_be_stable": true, "transition_levels": [{"charges": "0/-1", "above_valence_band_eV": 0.4, "below_conduction_band_eV": 2.27}], "formation_energy_with_fermi_level_at_valence_band_top_eV": {"+1": 1.22, "0": 0.95, "-1": 1.35}, "formation_energy_with_fermi_level_in_mid_gap_eV": 0.02, "growth_for_these_energies": {"favours_the_defect": "most", "chemical_potentials_from_elements_at_0_K_eV": {"Li": -2.42, "Cd": -1.58}, "in_equilibrium_with": ["the phases into which the crystal would decompose, in its place", "solid ZnS from the Materials Project", "solid AgS₂ (structure by analogy)", "solid Ag₂S from the Materials Project", "solid LiAgGa₂S₄ from OQMD"]}, "unpaired_electrons": {"0": 1, "-1": 0}}, "ground_state": {"method": "r²SCAN", "program": "our DFT code", "energy_above_hull_meV_per_atom": 8, "magnetic_order": "none"}, "notes_on_the_results": {"notes": ["Aligned by the mean electrostatic potential, HSE06's valence-band top lies 0.47 eV below r²SCAN's, and its conduction-band bottom 0.21 eV above r²SCAN's, whose gap is 1.99 eV with the supercell's settings. Unless it is said below, a deep level stays put while those edges move, so its depth changes by that edge's shift.", "At the level (0/−1) the hole is localised on and around one Ag (one with 4 S neighbours), though it is at the point of spreading. Its energy is taken from the orbital that it empties, in the distorted cell with that orbital filled, since r²SCAN would spread it out, and moves with the valence-band top from r²SCAN to HSE06. In our tests holes that spread this far over their neighbours came out 0.2 to 0.3 eV too deep in a cell of the usual size. It isn't known whether the defect can turn positive, since no starting structure put a second hole into the first one's distortion.", "At a charge of −1, it has 4 S at 2.41 to 2.46 Å, where Cd had 4 S at 2.51 to 2.54 Å. At a charge of 0 the defect has the localised hole. 30% of its orbital is on one Ag, with 22% on one S nearby. The Ag's 4 bonds to S, of 2.53 to 2.57 Å, change by between −0.06 and +0.04 Å.", "At a charge of +1 it or the atoms near it can rearrange, but the best such structure that was found misses being stable by 0.27 eV where it comes nearest: it has 4 S at 2.30 to 2.46 Å, where Cd had 4 S at 2.51 to 2.54 Å, and lies 0.5 Å off the site, and one S atom has moved 1.2 Å off its site.", "These energies put the crystal 8 meV per atom above its competing phases of other formulas, which is within the functional's error, so it is taken as level with them, which narrows the chemical potentials' range or fixes them.", "The following capture's numbers are only for information, and aren't settled, since the carrier is loosely trapped, and in GaN such a one's emission came out 0.8 eV too low. At a charge of 0 the defect can capture an electron from the conduction-band bottom, which frees 2.27 eV. The atoms then move, by 1.7 amu^½ Å in mass-weighted distance, and give 0.21 eV to phonons, so the emission peaks at 2.06 eV. Of that relaxation, 0.09 eV is the correction for the cell's size, mostly for the ions' polarisation beyond it. The motion and its forces are only those within the cell. By the forces that set off that motion, the phonons' mean energy is 34 meV, and so the Huang–Rhys factor is 6.1. That makes the band 0.20 eV wide at half its height in the cold, and 0.26 eV at 300 K. The two states' parabolas cross 5.1 eV up, which is the classical barrier to capture without light. Any error in HSE06's gap passes into these energies.", "With the Fermi level less than 1.32 eV below the conduction-band bottom its energy is below zero, so it would form until it had pushed the Fermi level back.", "Only the nearest neighbours are listed, so longer bonds may be left out. HSE06 often makes so wide a gap too narrow, by a few tenths of an eV or, in the widest, by over 2 eV, so levels may lie further from one edge or both than is given, and one just inside the true gap may be missed. The edges' error also passes into the formation energies of charged states, and of those with a shallow or localised carrier."]}, "run_times": {"this_property": ["Our DFT code, r²SCAN single point (16 atoms, 36 k-points): 23 s on 4 vCPUs (AMD EPYC).", "Our DFT code, HSE06 single point with band energies (16 atoms, 36 k-points, bands at 1 k-point): 5.1 min on 16 vCPUs (AMD EPYC).", "Our DFT code, r²SCAN single point with band energies (16 atoms, 60 k-points, bands at 4 k-points): 17 s on 16 vCPUs (AMD EPYC).", "Our DFT code, r²SCAN DFPT Γ-point phonons, permittivity and Born charges with their ground state (16 atoms, 48 k-points, further k-points of its own for the field's response): 3.4 min on 16 vCPUs (AMD EPYC).", "pydefect, finite-size charge corrections, 10 runs: 2 to 3 s each on 4 vCPUs (AMD EPYC), summing to 23 s.", "Its runs, timed or not, include those on the perfect crystal, and any on an element, but not those behind its hull of competing phases."]}}